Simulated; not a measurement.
{"formula": "C6H8I4N4Pb", "space_group": "C2/c", "property": "effective masses", "method": {"name": "r²SCAN+rVV10 without spin–orbit coupling or phonons, as the bare bands' conductivity masses, averaged over each edge's carriers at 300 K", "program": "The DFT code and BoltzTraP2 26.3.1"}, "notes": ["The layers lie in the ab plane.", "A carrier's mass is the harmonic mean over directions.", "The distance to the next band is the least at one k-point, among the states within 0.1 eV of the edge.", "Spin–orbit coupling on its heavy atoms can change the masses markedly.", "Values are capped at 50 mₑ. A heavier mass is only rough, and the interpolation's noise can make it far too light.", "Coordinates of k are in the reciprocal axes of the conventional cell.", "The remaining notes are on the crystal's structure and ground state.", "Without spin–orbit coupling, the gap in r²SCAN+rVV10 of a compound of Pb, Bi or Po can be far wider than the real one, as it is in PbTe and Bi₂Te₃.", "With spin–orbit coupling a gap in r²SCAN+rVV10 is usually too narrow, so it needn't be nearer the real one than the gap without."], "caution": "Some of these results are doubtful; see the notes after them.", "structure": {"cell": {"a": 8.712, "b": 9.499, "c": 19.168, "beta": 99.34}, "sites": [["Pb", "4e", 0, 0.1495, 0.25], ["C", "8f", 0.0241, 0.3214, 0.8768], ["C", "8f", 0.0667, 0.4488, 0.9064], ["C", "8f", 0.1982, 0.2843, 0.9726], ["N", "8f", 0.1069, 0.2219, 0.9184], ["N", "8f", 0.1736, 0.4234, 0.9656], ["H", "8f", 0.0319, 0.446, 0.39], ["H", "8f", 0.0566, 0.2934, 0.6699], ["H", "8f", 0.0967, 0.1149, 0.9106], ["H", "8f", 0.2331, 0.4993, 0.9975], ["I", "8f", 0.0796, 0.1502, 0.42], ["I", "8f", 0.2436, 0.4116, 0.2452]], "relaxed_in": "r²SCAN+rVV10", "starting_structure": "a measured one from the Crystallography Open Database"}, "values": {"electron_mass_mₑ": 6.5, "electron_masses_by_direction_mₑ": {"along a": 3.1, "along b": 7.6, "normal to the ab plane": "over 50"}, "electron_mass_within_layers_mₑ": 4.4, "electron_density_of_states_mass_mₑ": 6.6, "effective_density_of_conduction_states_at_300_K_per_cm3": 4.3e+20, "conduction_bottom_at": "zone-boundary point k = (0.5, 0.5, −0.5)", "distance_to_the_next_conduction_band_eV": 0.01, "hole_mass_mₑ": 0.36, "hole_masses_by_direction_mₑ": {"along b": 0.21, "along a": 0.28, "normal to the ab plane": "over 50"}, "hole_mass_within_layers_mₑ": 0.24, "hole_density_of_states_mass_mₑ": 0.99, "effective_density_of_valence_states_at_300_K_per_cm3": 2.5e+19, "valence_top_at": "zone-boundary point k = (0, 1, 0)", "distance_to_the_next_valence_band_eV": 0.0}, "ground_state": {"method": "r²SCAN+rVV10", "program": "dft", "energy_above_hull_meV_per_atom": 148, "magnetic_order": "none"}, "notes_on_the_results": {"notes": ["Electrons, whose edge lies at the zone-boundary point k = (0.5, 0.5, −0.5): 3.07 mₑ along a, 7.59 along b and 260 normal to the ab plane, with a harmonic mean of 6.50. Within the layers the mass runs from 3.07 mₑ along a to 7.59 along b, with a harmonic mean of 4.37. Their density-of-states mass, with all bands and valleys, is 6.62 mₑ. At the edge's own wavevector, the next band lies 0.17 eV higher. Among the states within 0.1 eV of the edge, that vertical distance falls to about 0.01 eV.", "Holes, whose edge lies at the zone-boundary point k = (0, 1, 0): 0.21 mₑ along b, 0.28 along a and 120 normal to the ab plane, with a harmonic mean of 0.36. Within the layers the mass runs from 0.21 mₑ along b to 0.28 along a, with a harmonic mean of 0.24. Their density-of-states mass, with all bands and valleys, is 0.99 mₑ. Two bands meet at the edge, to within 5 meV.", "The remaining notes are on the crystal's structure and ground state.", "The ground state's band edges weren't searched for again with spin–orbit coupling, so its gap with that may be too wide."], "on_the_method": {"known_error": "We have no test on bands as narrow as its electrons', whose masses depend strongly on the functional, and whose real carriers often hop as small polarons."}}, "run_times": {"this_property": ["r²SCAN+rVV10 single point with band energies, 7 runs (46 atoms, 15 k-points): from 10 s (bands at 1 k-point) to 4.5 min (bands at 320 k-points) on 16 vCPUs, summing to 10 min.", "BoltzTraP2, band interpolation and Boltzmann transport (46 atoms, 10 bands, 560 irreducible k-points): 19 s on 4 vCPUs (AMD EPYC).", "Together these used 2.8 vCPU-hours."]}}